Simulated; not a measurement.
{"formula": "CaO", "space_group": "Fm-3m", "property": "sound speeds, the Debye temperature, and rough estimates of the thermal conductivity", "method": {"name": "Christoffel's equation for sound, starting from the crystal as relaxed in BEEF-vdW", "program": "VASP 6.6.1", "run_in": "BEEF-vdW", "by_quantity": ["Debye temperature, longitudinal speed of sound, transverse speed of sound: BEEF-vdW, from the elastic constants"], "in_general": "The elastic constants, from strained cells in the ground state's own method, give the speeds and the Debye temperature. Cahill's model gives the conductivity of a glass, and Slack's formula a rough one for the crystal, with no scattering calculated and the anharmonicity guessed from Poisson's ratio. In our test on 51 measured crystals, with r²SCAN's elastic constants, Slack's was typically off by a factor of 2.6, either way. The ground state's own program gives the stresses. Our own scripts fit the elastic constants to them, and apply the published formulas."}, "values": {"longitudinal_sound_speed_of_a_polycrystal_in_km/s": 7.8, "shear_sound_speed_of_a_polycrystal_in_km/s": 4.74, "Debye_mean_of_the_sound_speeds_in_km/s": 5.24, "highest_sound_speed_in_any_direction_in_km/s": 7.88, "lowest_sound_speed_in_any_direction_in_km/s": 4.6, "acoustic_impedance_of_a_polycrystal_in_MRayl": 25.4, "Debye_temperature_from_the_elastic_constants_in_K": 642, "least_lattice_thermal_conductivity_at_300_K_by_Cahill's_model_in_W/(m_K)": 1.28, "lattice_thermal_conductivity_at_300_K_by_Slack's_formula_in_W/(m_K)": 72.0}, "structure": {"cell": {"a": 4.853}, "sites": [["Ca", "4a", 0, 0, 0], ["O", "4b", 0.5, 0.5, 0.5]], "relaxed_in": "BEEF-vdW", "starting_structure": "a measured one from the Crystallography Open Database"}, "notes_on_the_results": {"notes": ["Sound, from the elastic constants by VASP's BEEF-vdW: in a polycrystal 7.80 km/s lengthwise and 4.74 in shear, from a bulk modulus of 101 GPa, a shear modulus of 73.2 GPa and a density of 3.26 g/cm³. Its acoustic impedance is 25.4 MRayl.", "The three waves' speeds in km/s are 7.69, 4.84 and 4.84 along a. Over all directions they range from 4.60 to 7.88.", "Debye temperature: 642 K, from a mean speed of 5.24 km/s, which is over the single crystal's directions and weights the slowest waves most.", "Cahill's model gives 1.28 W/(m K) at 300 K for the conductivity that its lattice would have as a glass, which is roughly the least that it could have.", "Slack's formula gives 72 W/(m K) at 300 K, for 2 atoms in the primitive cell and a Grüneisen parameter of 1.31, which is only guessed from Poisson's ratio, 0.21. No scattering of phonons was calculated."]}, "run_times": {"this_calculation": ["The learned potential PET-OMat, finite-difference Hessian to precondition DFT's relaxation, 2 runs (2 atoms): 1 s each on 4 vCPUs (AMD EPYC).", "VASP, BEEF-vdW relaxation in a fixed cell for the elastic constants, 2 runs (2 atoms, 9×9×9 k-mesh, 1 step): 17 s each on 16 vCPUs (AMD EPYC).", "Together these used 9.2 vCPU-minutes."]}}